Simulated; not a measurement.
{"material": "amorphous SiO₂/largely crystalline HfO₂ with an oxide layer of 75% Ag and 25% Mg", "family": "dipole layers between amorphous silica and largely crystalline hafnia", "design": {"dopant": "Mg", "codopant": "Ag", "share": 75}, "added_cations_1e14_per_cm2": {"Ag": 5.44, "Mg": 1.81}, "method": "Learned potentials made this structure. NEP89 quenched the two films, and PET-MAD relaxed them, and then, with every mass set to 25 u, melted the middle of the stack at 5000 K, held it at 3200 K for 4.5 ps, cooled it to 1400 K in 9 ps and then to 100 K, and relaxed it. r²SCAN at 500 eV (PAW, Γ point, dipole correction) then relaxed it for up to 12 steps, towards 0.12 eV/Å. Atoms tagged 0 stayed where the potentials put them, and those tagged 2 moved as one body. The undoped stacks' and crystalline oxides' values were calculated beforehand in the DFT code, with the same PAW files. A threshold shift is the vacuum step of a blank, which is the same stack with a layer of HfO₂, less this stack's.", "check_against_measurements": "This method missed its check: for six elements, differences between mean shifts were 0.32 V off, where 0.25 was allowed and predicting no change gives 0.44. That supports a large change's direction, and not its size. The other quantities are unchecked. No measured shift was compared for Ag.", "limits": "There is no silicon channel, gate metal or fixed charge, and the layer was put at the interface by hand. The potentials have no explicit long-range electrostatics. PET-MAD's energies favour large dipoles more than r²SCAN's do, so it probably exaggerates differences between layers. The slab's free faces can set its gap. The melt's height is fixed by an assumed volume for each oxide, which the added thickness mostly repeats.", "note": "This is one small glass. Its step scatters from glass to glass by 0.6 to 1.2 V, depending on the layer, so only the mean of many is a prediction. A state's shares are as the DFT code divides it among the atoms, and another division would give other shares.", "zero_of_the_shifts": "The blank only adds HfO₂ to HfO₂, which should shift nothing, yet its vacuum step lies 0.26 ± 0.05 V from that of the stack with no layer, for an unknown cause. So the zero of these shifts is unsure by about that much, and those from the blank were mostly more negative than the measured ones.", "threshold_shift_of_all_cells_V": {"mean": -0.831, "standard_error": 0.078, "cells": 123, "mean_from_the_stack_with_no_layer": -0.569}, "r2SCAN": {"vacuum_step_hafnia_less_silica_eV": -1.127, "slab_gap_eV": 2.017, "highest_filled_state_shares": {"Si": 0.02, "O": 0.49, "Hf": 0.01, "Mg": 0.0, "Ag": 0.49}, "lowest_empty_state_shares": {"Si": 0.05, "O": 0.39, "Hf": 0.01, "Mg": 0.0, "Ag": 0.54}, "threshold_shift_V": -1.015, "largest_force_left_eV_per_angstrom": 0.549, "dopants": {"Ag": {"effective_coordination_number": 2.77, "oxygen_bond_angstrom": 2.278, "share_of_its_oxygens_on_Si": 0.8, "share_of_its_oxygens_on_Hf": 0.33}, "Mg": {"effective_coordination_number": 4.3, "oxygen_bond_angstrom": 2.023, "share_of_its_oxygens_on_Si": 0.44, "share_of_its_oxygens_on_Hf": 1.0}}, "Si_O_Si_bridges": 41, "oxygens_on_one_Si": 15, "O_O_bonds": 0}, "structure_from_the_learned_potentials": {"cell_angstrom": [10.5, 10.5, 28.0], "elements": "Si Si O O O Si O Si Si O O Si O O Si O O O O O O Si O O Si Si Si Si O O O Si O O O O Si O Si O O O O O Si O O O Si O O Si O Si O O Si O O O Si O Si O O O O O Si O Si O Hf O Hf O O O O O O O O O Hf Hf Hf Hf O O O O O O O Hf Hf Hf O O O O O Hf Hf O O O O Hf O Hf O O O Hf O Hf Hf O Hf O O Hf O O O O Hf Hf Hf O Hf O O O O O Hf O Hf O O O O O O Mg Ag Ag Ag O Ag O Mg Ag Ag", "tags": "1101001110111000010010110100001001100010000000110111110001011111001110111111111111212121212221121122212222212222121221221212122121211121211112221111111111111", "positions_angstrom": [[9.79, 3.578, 12.314], [5.714, 7.532, 9.344], [6.332, 1.3, 5.013], [5.761, 2.822, 13.213], [5.314, 8.679, 8.22], [4.929, 1.329, 5.867], [2.094, 1.436, 10.213], [7.578, 3.687, 10.304], [9.893, 5.8, 14.173], [9.841, 3.925, 6.74], [6.099, 4.238, 10.848], [5.117, 6.712, 13.619], [1.962, 6.532, 9.869], [1.359, 10.039, 5.26], [8.41, 9.022, 7.207], [3.289, 8.158, 5.44], [5.456, 6.79, 6.236], [8.777, 4.228, 11.247], [3.045, 9.826, 7.453], [9.927, 9.384, 6.778], [2.563, 4.149, 10.06], [8.284, 3.799, 7.202], [3.069, 10.27, 12.066], [8.55, 7.512, 11.317], [10.483, 0.13, 5.905], [7.824, 7.205, 12.745], [7.74, 1.018, 5.787], [6.879, 6.454, 6.931], [4.402, 2.863, 5.947], [0.426, 1.409, 6.775], [0.492, 2.903, 11.444], [3.821, 6.833, 6.219], [3.861, 0.31, 5.176], [5.314, 3.809, 16.695], [8.927, 2.628, 13.334], [8.003, 7.577, 6.602], [0.567, 2.962, 7.166], [3.082, 6.84, 7.697], [1.468, 2.981, 10.114], [7.867, 2.301, 6.774], [8.279, 9.181, 8.799], [9.19, 0.723, 5.034], [6.716, 6.516, 8.55], [3.444, 5.372, 5.593], [4.472, 10.071, 8.226], [1.948, 3.514, 6.592], [8.759, 10.098, 11.147], [4.189, 10.433, 9.74], [2.856, 9.693, 5.822], [6.277, 6.816, 12.515], [7.144, 2.153, 10.813], [3.238, 5.775, 9.048], [6.444, 8.488, 10.442], [9.175, 1.922, 14.808], [8.104, 3.951, 8.794], [0.556, 2.949, 8.784], [3.469, 4.04, 6.542], [8.406, 5.886, 13.552], [7.447, 10.14, 6.569], [8.827, 0.321, 14.941], [5.807, 2.769, 11.588], [4.412, 2.032, 11.239], [9.357, 5.787, 16.966], [0.12, 4.736, 13.163], [3.98, 4.497, 8.047], [5.157, 0.792, 7.4], [4.507, 6.569, 9.835], [5.485, 5.452, 14.625], [3.453, 0.787, 10.887], [7.414, 4.981, 6.506], [8.062, 8.874, 10.437], [7.94, 8.409, 13.832], [5.68, 8.68, 16.279], [9.879, 0.138, 18.606], [7.89, 9.701, 18.902], [2.386, 3.31, 19.349], [7.31, 1.002, 18.185], [8.539, 7.012, 16.302], [8.187, 2.468, 16.054], [5.302, 0.157, 15.85], [3.766, 5.498, 18.7], [9.686, 2.891, 19.165], [2.579, 9.71, 22.978], [5.58, 6.902, 17.257], [2.577, 3.026, 21.453], [1.711, 5.34, 18.862], [6.077, 8.275, 21.458], [0.795, 1.496, 18.868], [4.328, 6.872, 20.972], [6.242, 3.39, 19.282], [9.579, 9.706, 22.983], [7.827, 9.394, 21.166], [2.577, 1.65, 22.925], [9.386, 8.361, 19.33], [1.893, 4.554, 17.105], [4.33, 0.361, 22.55], [9.175, 8.759, 15.362], [7.934, 2.903, 18.227], [2.578, 6.9, 22.928], [0.828, 9.393, 21.163], [0.83, 6.872, 20.972], [0.337, 8.868, 16.543], [0.827, 4.143, 21.16], [6.078, 3.027, 21.453], [7.829, 0.359, 22.551], [2.575, 4.458, 22.979], [7.826, 6.874, 20.972], [4.022, 8.988, 17.395], [4.326, 1.622, 20.969], [7.828, 5.61, 22.552], [0.83, 1.622, 20.967], [9.578, 3.026, 21.452], [4.35, 1.57, 18.212], [6.079, 4.455, 22.982], [6.139, 8.575, 19.304], [4.327, 5.61, 22.554], [7.829, 1.622, 20.968], [4.689, 3.527, 14.728], [0.828, 5.609, 22.55], [9.578, 6.897, 22.926], [4.396, 7.443, 18.779], [4.328, 4.144, 21.165], [2.309, 7.585, 19.071], [9.578, 8.276, 21.457], [7.597, 9.305, 16.826], [4.331, 9.396, 21.161], [9.578, 1.646, 22.921], [0.229, 2.216, 14.979], [2.579, 8.276, 21.456], [1.739, 3.222, 15.652], [0.829, 0.361, 22.549], [8.124, 4.823, 17.46], [3.396, 0.525, 17.022], [2.014, 10.339, 18.639], [6.077, 9.704, 22.987], [2.905, 4.193, 14.308], [9.578, 4.456, 22.98], [3.702, 6.73, 12.896], [4.427, 3.512, 18.508], [3.448, 2.008, 15.469], [0.654, 8.825, 18.432], [6.079, 1.644, 22.92], [7.828, 4.144, 21.163], [6.075, 6.895, 22.928], [1.663, 1.773, 17.123], [5.13, 8.046, 14.557], [10.063, 5.053, 15.637], [6.495, 5.444, 16.4], [1.184, 8.273, 8.684], [0.201, 0.122, 10.623], [4.218, 10.43, 13.869], [10.477, 6.126, 18.089], [2.512, 5.003, 12.112], [10.43, 7.333, 14.294], [7.186, 0.73, 16.2], [2.6, 8.258, 11.115], [1.978, 7.38, 13.84]]}, "structure_after_r2SCAN": {"cell_angstrom": [10.5, 10.5, 28.0], "elements": "Si Si O O O Si O Si Si O O Si O O Si O O O O O O Si O O Si Si Si Si O O O Si O O O O Si O Si O O O O O Si O O O Si O O Si O Si O O Si O O O Si O Si O O O O O Si O Si O Hf O Hf O O O O O O O O O Hf Hf Hf Hf O O O O O O O Hf Hf Hf O O O O O Hf Hf O O O O Hf O Hf O O O Hf O Hf Hf O Hf O O Hf O O O O Hf Hf Hf O Hf O O O O O Hf O Hf O O O O O O Mg Ag Ag Ag O Ag O Mg Ag Ag", "tags": "1101001110111000010010110100001001100010000000110111110001011111001110111111111111212121212221121122212222212222121221221212122121211121211112221111111111111", "positions_angstrom": [[9.882, 4.017, 12.219], [5.719, 7.534, 9.342], [6.332, 1.3, 5.013], [5.987, 3.02, 13.16], [5.314, 8.679, 8.22], [4.929, 1.329, 5.867], [2.141, 1.617, 10.306], [7.621, 3.861, 10.31], [10.113, 6.252, 14.082], [9.841, 3.925, 6.74], [6.103, 4.348, 10.782], [5.126, 7.066, 13.601], [1.955, 6.636, 9.848], [1.359, 10.039, 5.26], [8.41, 9.022, 7.207], [3.289, 8.158, 5.44], [5.456, 6.79, 6.236], [8.772, 4.583, 11.2], [3.045, 9.826, 7.453], [9.927, 9.384, 6.778], [2.579, 4.308, 9.964], [8.284, 3.799, 7.202], [3.126, 10.394, 12.086], [8.625, 7.923, 11.606], [10.483, 0.13, 5.905], [7.86, 7.585, 13.005], [7.74, 1.018, 5.787], [6.879, 6.454, 6.931], [4.402, 2.863, 5.947], [0.426, 1.409, 6.775], [0.524, 3.229, 11.385], [3.821, 6.833, 6.219], [3.861, 0.31, 5.176], [5.911, 4.14, 16.558], [9.143, 3.097, 13.34], [8.003, 7.577, 6.602], [0.567, 2.962, 7.166], [3.082, 6.84, 7.697], [1.503, 3.128, 10.079], [7.867, 2.301, 6.774], [8.279, 9.181, 8.799], [9.19, 0.723, 5.034], [6.716, 6.516, 8.55], [3.444, 5.372, 5.593], [4.472, 10.071, 8.226], [1.948, 3.514, 6.592], [8.583, 10.4, 11.037], [4.152, 10.497, 9.72], [2.856, 9.693, 5.822], [6.378, 7.163, 12.596], [7.301, 2.33, 10.864], [3.224, 5.789, 9.056], [6.468, 8.493, 10.42], [9.62, 2.338, 14.715], [8.104, 3.951, 8.794], [0.556, 2.949, 8.784], [3.469, 4.04, 6.542], [8.495, 6.281, 13.839], [7.447, 10.14, 6.569], [9.278, 0.737, 14.762], [5.908, 2.882, 11.552], [4.551, 2.071, 11.244], [9.926, 6.226, 16.912], [0.189, 5.271, 12.921], [3.98, 4.497, 8.047], [5.157, 0.792, 7.4], [4.507, 6.583, 9.832], [5.616, 5.869, 14.628], [3.495, 0.89, 10.892], [7.414, 4.981, 6.506], [8.027, 9.043, 10.459], [7.795, 8.716, 14.242], [6.272, 9.107, 15.799], [10.471, 0.62, 18.443], [8.486, 10.133, 18.724], [3.067, 3.894, 19.208], [7.888, 1.465, 18.148], [9.219, 7.556, 16.38], [8.766, 2.865, 16.037], [5.857, 0.605, 15.622], [4.533, 5.984, 18.465], [10.34, 3.407, 19.028], [3.242, 10.373, 22.843], [6.302, 7.462, 16.986], [3.24, 3.689, 21.318], [2.446, 5.846, 18.596], [6.739, 8.938, 21.323], [1.359, 1.932, 18.782], [4.99, 7.534, 20.837], [6.875, 3.915, 19.169], [10.241, 10.369, 22.848], [8.49, 10.056, 21.031], [3.239, 2.313, 22.79], [10.052, 8.871, 19.193], [2.566, 5.056, 16.852], [4.992, 1.023, 22.415], [9.643, 9.237, 15.33], [8.554, 3.349, 18.175], [3.24, 7.563, 22.793], [1.49, 10.056, 21.028], [1.493, 7.535, 20.836], [0.859, 9.359, 16.351], [1.49, 4.806, 21.025], [6.74, 3.69, 21.318], [8.491, 1.022, 22.416], [3.238, 5.121, 22.844], [8.489, 7.536, 20.837], [4.719, 9.467, 17.192], [4.989, 2.285, 20.834], [8.491, 6.273, 22.416], [1.493, 2.284, 20.832], [10.24, 3.688, 21.317], [4.945, 1.999, 18.078], [6.742, 5.117, 22.847], [6.771, 9.073, 19.197], [4.99, 6.273, 22.418], [8.492, 2.284, 20.833], [5.077, 3.89, 14.654], [1.491, 6.272, 22.415], [10.241, 7.56, 22.79], [5.106, 7.962, 18.515], [4.991, 4.807, 21.03], [2.941, 7.994, 18.713], [10.24, 8.938, 21.322], [8.137, 9.813, 16.709], [4.994, 10.059, 21.026], [10.24, 2.308, 22.786], [0.682, 2.639, 14.759], [3.242, 8.939, 21.32], [2.174, 3.616, 15.54], [1.491, 1.023, 22.414], [8.671, 5.256, 17.32], [3.982, 0.932, 16.92], [2.619, 10.756, 18.496], [6.74, 10.367, 22.852], [3.277, 4.447, 14.112], [10.241, 5.119, 22.845], [3.781, 6.945, 12.786], [5.064, 3.951, 18.397], [3.894, 2.375, 15.381], [1.278, 9.252, 18.237], [6.742, 2.307, 22.785], [8.491, 4.807, 21.028], [6.738, 7.558, 22.793], [2.172, 2.248, 17.046], [5.031, 8.446, 14.445], [10.578, 5.551, 15.499], [6.982, 5.823, 16.228], [1.125, 8.215, 8.546], [0.074, 0.416, 10.698], [4.498, 10.851, 13.742], [11.085, 6.478, 18.003], [2.697, 5.149, 12.03], [10.537, 7.834, 14.019], [7.647, 1.216, 16.173], [2.614, 8.414, 10.97], [2.132, 7.831, 13.687]]}, "run_times": ["melt and quench of 2 cells with the learned potential PET-MAD, 64 runs (157 atoms): 2,581 to 6,597 s each on 4 vCPUs (AMD EPYC, Intel Xeon).", "r²SCAN relaxation, 125 runs (157 atoms): 120 to 1,118 s each on 16 vCPUs (AMD EPYC, Intel Xeon).", "HSE06 single point, 4 runs (157 atoms): 373 to 488 s each on 16 vCPUs (AMD EPYC)."]}